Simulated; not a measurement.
{"formula": "Mg3MnO4", "space_group": "I4/mmm", "property": "refractive index and optical absorption", "method": {"name": "r²SCAN+U by independent particles, moved to HSE06's gap, without excitons, local fields, phonons or spin–orbit coupling", "program": "dft", "known_error": "We have no test on magnets, and in our tests on 54 other crystals with direct gaps over 1.2 eV, it missed the refractive index measured below the gap by 3% on average."}, "notes": ["In a magnet one shift for all transitions is crude, and those within an ion's own shell, which colour many such crystals, are missing.", "The onsets share the error of HSE06's gap. In our tests on eight chalcogenides of divalent manganese, HSE06 missed the measured gap by 0.3 eV on average, and was about 1 eV too narrow in the one oxide.", "The remaining notes are on the crystal's structure and ground state.", "In our tests on oxides of divalent Mn or Ni, the gap in r²SCAN with a U was mostly too narrow, by up to 1.8 eV.", "r²SCAN+U can choose the wrong magnetic order, or give one to a crystal that really has none."], "caution": "Some of these results are doubtful; see the notes after them.", "structure": {"cell": {"a": 4.278, "c": 8.566}, "sites": [["Mg", "2a", 0, 0, 0], ["Mg", "4d", 0, 0.5, 0.25], ["Mn", "2b", 0, 0, 0.5], ["O", "4c", 0, 0.5, 0], ["O", "4e", 0, 0, 0.2408]], "relaxed_in": "r²SCAN+U (U = 1.7 eV on Mn)", "starting_structure": "a calculated one from the Materials Project"}, "values": {"refractive_index_at_long_wavelengths": 1.8, "electronic_permittivity": 3.25, "refractive_index_at_589_nm": 1.83, "refractive_index_at_589_nm_by_polarisation": {"across c": 1.84, "along c": 1.81}, "birefringence_at_long_wavelengths": 0.024, "birefringence_at_589_nm": 0.027, "abbe_number": 45, "onset_of_direct_absorption_at_1_per_μm_eV": 4.78, "onset_above_band_gap_eV": 1.06, "onset_of_direct_absorption_at_10_per_μm_eV": 6.2, "direct_absorption_at_589_nm_per_μm": 0, "efficiency_of_an_ideal_solar_cell_0.5_μm_thick_by_direct_absorption_percent": 0.0}, "ground_state": {"method": "r²SCAN+U", "program": "dft", "energy_above_hull_meV_per_atom": 24, "magnetic_order": "antiferromagnetic"}, "notes_on_the_results": {"notes": ["Every transition is moved up by 0.81 eV, which makes the least direct gap 3.92 eV, as in HSE06. The band gap in HSE06 is 3.72 eV, and without phonons nothing is absorbed between the two.", "The transition across r²SCAN+U's least direct gap is forbidden or nearly so: its Kane energy 2|p|²/m is under 0.01 eV. The first transition at that point whose mean Kane energy is 1 eV or more lies 2.04 eV higher.", "Direct absorption that is under 1 per μm, but can still matter in a thick piece, begins at the least direct gap of 3.92 eV.", "Some polarisation reaches 1 per μm at 4.73 eV, and at 4.86 eV all of them do, a spread of 0.13 eV. By axis, it is first reached at 4.73 eV across c and 4.86 eV along c.", "Up to 11 eV, the mean ε₂, smoothed, has peaks of 0.51 at 5.5 eV, 2.8 at 6.9 eV, 3.5 at 8.7 eV and 3.0 at 10.3 eV.", "The order of its spins splits polarisations that the given structure makes alike, so the spread of the onsets is unsure, and the birefringence may owe something to that order."]}, "run_times": {"this_property": ["HSE06 single point with band energies (16 atoms, 48 k-points, bands at 1 k-point, spin-polarised): 63 s on 16 vCPUs (Intel Xeon).", "r²SCAN+U single point with independent-particle optics, 2 runs (16 atoms, 216 k-points, spin-polarised): 27 s (1 k-point for the optics, 33 empty bands) and 6.3 min (49 empty bands) on 16 vCPUs (AMD EPYC).", "Together these used 2.1 vCPU-hours."]}}